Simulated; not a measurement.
{"formula": "BaCaRhIn2", "space_group": "P4/mmm", "property": "optical response and colour of a metal", "method": {"name": "r²SCAN", "program": "dft", "known_error": "In our tests on 21 metals, its reflectance near 633 nm missed the measured one by 4 percentage points in the median, but by 19 to 28 in copper, TiN and AuAl₂, and in an earlier test by 38 in VN."}, "notes": ["The spectrum is that of independent particles, without local fields or spin–orbit coupling. The free electrons' damping isn't calculated, but taken as 0.1 eV. The transitions between bands are smeared by 0.1 eV, and their lifetimes, which would smooth peaks and dips, are left out.", "A reflectance is a flat surface's at normal incidence, and the colour is that of its mirror reflection in daylight. They and ε are means over polarisations. The film is free-standing and has that mean ε, and the sunlight is AM1.5G. The sphere is far smaller than the wavelength, and a value for a range is a mean over photon energy. The dip is the lowest clear local minimum from 390 to 750 nm, and its place is only rough.", "The lowest plasmon is taken as the first energy at which ε₁ rises through zero with an ε₂ under 2, or under 5 if that zero is sharp. The strongest peak of energy loss can lie far higher. Over 8 eV ε₁ often grazes zero, so the plasmon can be many eV wide, and another zero could have counted. Its energy hasn't been tested against measurement."], "values": {"unscreened_plasma_energy_of_free_electrons_eV": 2.79, "polarisation_of_plasmon_and_onset": "none, as they are those of the mean ε", "lowest_plasmon_eV": 10.58, "interband_onset_eV": null, "reflectance_percent": {"450 nm": 46, "550 nm": 46, "633 nm": 48, "650 nm": 47}, "permittivity_at_633_nm": {"ε1": 4.9, "ε2": 17}, "dip_in_reflectance": {"wavelength_nm": 390, "reflectance_percent": 38}, "interband_ε2": {"0.5 eV": 24, "0.75 eV": 18, "1 eV": 16, "1.25 eV": 13, "1.5 eV": 11, "2 eV": 16, "3 eV": 9.1, "5 eV": 5.5}, "colour_CIELAB": {"L*": 74, "a*": 0, "b*": 2, "C*": 2}, "sunlight_absorbed_by_an_opaque_piece_percent": 53, "daylight_through_a_10_nm_film_percent": 28, "width_of_hyperbolic_range_eV": 0.0, "absorption_of_a_small_sphere_in_water_um2_per_um3": {"400 to 700 nm": 19, "700 to 1350 nm": 7.9}, "mean_interband_ε2_from_800_to_2500_nm": 16}, "structure": {"cell": {"a": 5.272, "c": 5.292}, "sites": [["Ba", "1a", 0, 0, 0], ["Ca", "1c", 0.5, 0.5, 0], ["Rh", "1d", 0.5, 0.5, 0.5], ["In", "2e", 0, 0.5, 0.5]], "relaxed_in": "r²SCAN", "starting_structure": "a calculated one from the Alexandria database"}, "ground_state": {"method": "r²SCAN", "program": "dft", "energy_above_hull_meV_per_atom": 77, "magnetic_order": "none"}, "notes_on_the_results": {"notes": ["The mean ε₁ first rises through zero at 1.02 eV, but with an ε₂ of 17 that is too damped to count as a plasmon. The lowest zero that is sharp, or has little loss, is the plasmon at 10.58 eV.", "Up to 8 eV, the mean ε₂ of the transitions between bands has a local peak of 17 at 2.0 eV. It is already over 1 at 0.3 eV, the lowest energy that is looked at, so no onset is given. A clear window, in which it stays under 1 just above the plasmon, is looked for only where the plasmon lies under 5 eV.", "At 633 nm, by axis, ε is 8.0 + 17i across c and −1.1 + 15i along c. Depending on the polarisation, it reflects 46% across c and 51% along c, a contrast of 4 points by the unrounded values.", "The absorption of a small sphere of it in water has no strong, clear peak between 0.5 and 5 eV, but rises to 87 μm² per μm³ by 5 eV. The sphere's plasmon needs ε₁ near −3.5 and a small ε₂.", "From 2.39 eV to 5.33 eV, ε₁ is negative for one polarisation and positive for another, and that is the widest of several such stretches. But to count as hyperbolic it has to be larger in size than ε₂ in both, and no such range is 0.05 eV wide. Within that stretch it comes nearest at 3.96 eV, where ε is −3.8 + 8.9i across c and 3.0 + 6.9i along c."]}, "run_times": {"this_property": ["r²SCAN single point with independent-particle optics (5 atoms, 392 k-points, 196-point k-mesh for the optics, 89 bands, k·p interpolation between the k-points): 39 s on 4 vCPUs (AMD EPYC)."]}}